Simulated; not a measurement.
{"formula": "SrThF6", "space_group": "Fm-3m", "property": "refractive index and optical absorption", "method": {"name": "r²SCAN with spin–orbit coupling, by independent particles, with the shift that would give HSE06's gap without the coupling, and without excitons, local fields or phonons", "program": "dft", "known_error": "In our tests it missed 15 measured gaps of compounds of Tl, Pb or Bi by 0.4 eV on average, mostly too low, and eight refractive indices were 4% too high."}, "notes": ["Each transition is smeared by 0.1 eV, which limits how well an onset is placed.", "The onsets rest on HSE06's gap, which is too narrow in such halides, and leave out excitons, which lower a real edge and so take back part of that error. In our tests on five, that gap lay from 1.5 eV under the measured edge of absorption to 0.3 above it.", "The remaining notes are on the crystal's structure and ground state.", "The gap of a halide in r²SCAN is typically 25 to 35% too narrow, by our tests.", "With spin–orbit coupling a gap in r²SCAN is usually too narrow, so it needn't be nearer the real one than the gap without."], "caution": "The crystal's structure or ground state is in some doubt; see the notes after the results.", "structure": {"cell": {"a": 9.311}, "sites": [["Sr", "4a", 0, 0, 0], ["Th", "4b", 0.5, 0.5, 0.5], ["F", "24e", 0.2596, 0, 0]], "relaxed_in": "r²SCAN", "starting_structure": "a calculated one from the Alexandria database"}, "values": {"refractive_index_at_long_wavelengths": 1.35, "electronic_permittivity": 1.81, "refractive_index_at_589_nm": 1.35, "abbe_number": 84, "onset_of_direct_absorption_at_1_per_μm_eV": 9.15, "onset_above_band_gap_eV": 0.73, "onset_of_direct_absorption_at_10_per_μm_eV": 9.7, "direct_absorption_at_589_nm_per_μm": 0, "efficiency_of_an_ideal_solar_cell_0.5_μm_thick_by_direct_absorption_percent": 0.0}, "ground_state": {"method": "r²SCAN", "program": "dft", "energy_above_hull_meV_per_atom": 153, "magnetic_order": "none"}, "notes_on_the_results": {"notes": ["Every transition is moved up by 1.11 eV, which without the coupling would make the least direct gap 8.76 eV, as in HSE06. The coupling narrows r²SCAN's least direct gap by 0.30 eV, to 7.34 eV, which the shift makes 8.46 eV. It narrows r²SCAN's band gap by 0.28 eV, and the same change turns the 8.69 eV in HSE06 into 8.42 eV.", "Direct absorption that is under 1 per μm, but can still matter in a thick piece, begins at the least direct gap of 8.46 eV.", "Up to 15 eV, the mean ε₂, smoothed by 0.1 eV, has peaks of 1.1 at 9.9 eV, 2.8 at 11.7 eV and 1.4 at 13.8 eV.", "Without the coupling, by the same functional and shift, absorption would reach 1 per μm at 9.38 eV, which is 0.69 eV above its band gap of 8.69 eV; the index at 589 nm would be 1.35; the Abbe number would be 84.1; a film's efficiency would be 0.0%.", "The remaining notes are on the crystal's structure and ground state.", "The crystal lies 153 meV per atom above another structure of this formula, one from our own calculations in space group Cmmm."]}, "run_times": {"this_property": ["r²SCAN single point (8 atoms, 4×4×4 k-mesh): 6 s on 4 vCPUs (Intel Xeon).", "HSE06 single point with band energies (8 atoms, 3×3×3 k-mesh, bands at 5 k-points): 10 s on 16 vCPUs (Intel Xeon).", "r²SCAN+SOC single point with band energies (8 atoms, 4×4×4 k-mesh, with a search for the band edges over many further k-points): 5 s on 16 vCPUs (Intel Xeon).", "r²SCAN+SOC single point with independent-particle optics (8 atoms, 5×5×5 k-mesh, 30×30×30 k-mesh for the optics, 192 bands): 8.0 min on 16 vCPUs (Intel Xeon).", "r²SCAN single point with independent-particle optics (8 atoms, 5×5×5 k-mesh, 30×30×30 k-mesh for the optics, 96 bands): 46 s on 16 vCPUs (Intel Xeon).", "r²SCAN single point with independent-particle optics (8 atoms, 5×5×5 k-mesh, 96 bands, k·p interpolation between the k-points): 39 s on 4 vCPUs (Intel Xeon).", "Together these used 2.4 vCPU-hours."]}}